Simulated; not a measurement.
{"formula": "SrPdBN", "space_group": "P4/nmm", "property": "optical response and colour of a metal", "method": {"name": "r²SCAN", "program": "dft", "known_error": "In our tests on 21 metals, its reflectance near 633 nm missed the measured one by 4 percentage points in the median, but by 19 to 28 in copper, TiN and AuAl₂, and in an earlier test by 38 in VN."}, "notes": ["The spectrum is that of independent particles, without local fields or spin–orbit coupling. The free electrons' damping isn't calculated, but taken as 0.1 eV. The transitions between bands are smeared by 0.1 eV, and their lifetimes, which would smooth peaks and dips, are left out.", "A reflectance is a flat surface's at normal incidence, and the colour is that of its mirror reflection in daylight. They and ε are means over polarisations. The film is free-standing and has that mean ε, and the sunlight is AM1.5G. The sphere is far smaller than the wavelength, and a value for a range is a mean over photon energy. The dip is the lowest clear local minimum from 390 to 750 nm, and its place is only rough."], "caution": "Some of these results are doubtful; see the notes after them.", "values": {"unscreened_plasma_energy_of_free_electrons_eV": null, "polarisation_of_plasmon_and_onset": "none, as they are those of the mean ε", "lowest_plasmon_eV": null, "interband_onset_eV": 0.35, "reflectance_percent": {"450 nm": 31, "550 nm": 33, "633 nm": 34, "650 nm": 34}, "permittivity_at_633_nm": {"ε1": 7.0, "ε2": 5.7}, "dip_in_reflectance": {"wavelength_nm": 470, "reflectance_percent": 30}, "interband_ε2": {"0.5 eV": 18, "0.75 eV": 42, "1 eV": 11, "1.25 eV": 6.2, "1.5 eV": 5.1, "2 eV": 5.9, "3 eV": 9.8, "5 eV": 3.6}, "colour_CIELAB": {"L*": 64, "a*": 2, "b*": 2, "C*": 3}, "sunlight_absorbed_by_an_opaque_piece_percent": 63, "daylight_through_a_10_nm_film_percent": 51, "width_of_hyperbolic_range_eV": 0.0, "absorption_of_a_small_sphere_in_water_um2_per_um3": {"400 to 700 nm": 15, "700 to 1350 nm": 7.7}, "mean_interband_ε2_from_800_to_2500_nm": 18}, "structure": {"origin_choice": 2, "cell": {"a": 3.892, "c": 7.822}, "sites": [["Sr", "2c", 0.25, 0.25, 0.3333], ["Pd", "2a", 0.75, 0.25, 0], ["B", "2c", 0.25, 0.25, 0.8415], ["N", "2c", 0.25, 0.25, 0.6677]], "relaxed_in": "r²SCAN", "starting_structure": "a calculated one from the Alexandria database"}, "ground_state": {"method": "r²SCAN", "program": "dft", "energy_above_hull_meV_per_atom": 17, "magnetic_order": "none"}, "notes_on_the_results": {"notes": ["In this method it is a semimetal, whose few free carriers depend on how the Fermi level is smeared. Their plasma energy comes out about 0.7 eV (0.8 across c and 0.6 along c), which is too rough to count as a value, and the plasmon gets none either.", "Up to 8 eV, the mean ε₂ of the transitions between bands has local peaks of 47 at 0.7 eV, 11 at 3.2 eV and 4.2 at 6.0 eV. It first reaches 1 at 0.35 eV.", "At 633 nm, depending on the polarisation, it reflects 34% across c and 36% along c, a contrast of 3 points by the unrounded values.", "Between 0.5 and 5 eV, a small sphere of it in water absorbs with its most prominent peak at 4.87 eV, where its cross-section for each volume is 58 μm² per μm³ and ε is −1.6 + 4.6i for the polarisation that absorbs most. The sphere's plasmon needs ε₁ near −3.5 and a small ε₂.", "From 3.96 eV to 5.23 eV, ε₁ is negative for one polarisation and positive for another, and that is the widest of several such stretches. But to count as hyperbolic it has to be larger in size than ε₂ in both, and no such range is 0.05 eV wide. Within that stretch it comes nearest at 4.72 eV, where ε is 2.2 + 3.3i across c and −2.7 + 5.6i along c.", "The remaining notes are on the crystal's structure and ground state.", "The ground state's bands, in r²SCAN, touch or overlap only slightly, and that functional can close a real gap."]}, "run_times": {"this_property": ["r²SCAN single point with independent-particle optics (8 atoms, 486 k-points, 95 bands, k·p interpolation between the k-points): 43 s on 4 vCPUs (AMD EPYC)."]}}